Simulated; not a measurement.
{"formula": "Pb3ZrTi2O9", "space_group": "Cm", "property": "point defect", "of": {"defect": "Tl on Pb's site", "site": ["Pb", "2a", 0.3346, 0, 0.3257]}, "method": {"name": "HSE06 supercell at one k-point, with the atoms held where r²SCAN left them after a search in PBEsol, and corrected for its size", "program": "VASP 6.6.1, with our DFT code for the band gap and the permittivities, and pydefect 0.10.1 for the correction"}, "notes": ["Spin–orbit coupling is left out, and could move a level in the 6p shell of Tl by half an eV or more, though hardly one in its 6s shell.", "Only the nearest neighbours are listed, so longer bonds may be left out.", "In such a compound of Pb and Ti, HSE06's gap may be too wide as well as too narrow, and the levels' depths err with it.", "The remaining notes are on the crystal's structure and ground state.", "The gap in r²SCAN is typically 20 to 30% too narrow, by our tests."], "structure": {"cell": {"a": 10.277, "b": 5.603, "c": 7.035, "beta": 85.87}, "sites": [["Pb", "2a", 0, 0, 0], ["Pb", "2a", 0.3346, 0, 0.3257], ["Pb", "2a", 0.6577, 0, 0.6918], ["Zr", "2a", 0.976, 0, 0.4957], ["Ti", "2a", 0.3055, 0, 0.8242], ["Ti", "2a", 0.6511, 0, 0.1651], ["O", "2a", 0.1192, 0, 0.6615], ["O", "2a", 0.4409, 0, -0.0332], ["O", "2a", 0.7878, 0, 0.3039], ["O", "4b", 0.0345, 0.2623, 0.297], ["O", "4b", 0.1962, 0.2527, -0.0254], ["O", "4b", 0.358, 0.2449, 0.6414]], "relaxed_in": "r²SCAN", "starting_structure": "a calculated one from the Materials Project"}, "values": {"host_band_gap_eV": 3.38, "stable_charges": [1, -1], "transition_levels": [{"charges": "+1/-1", "above_valence_band_eV": 0.59, "below_conduction_band_eV": 2.79}]}, "ground_state": {"method": "r²SCAN", "program": "our DFT code", "energy_above_hull_meV_per_atom": 20, "magnetic_order": "none"}, "notes_on_the_results": {"notes": ["Charges from +1 to −1 were calculated, in a supercell of 90 atoms whose images lie 10.3 Å apart. There, at one mean-value k-point, away from Γ, VASP relaxed eleven defect structures with PBEsol, and then, with r²SCAN, the best at each charge that the defect held. A relaxation stops, often at its first step in the second functional, once it is predicted to gain under 4 meV more in the first or 8 meV in the second, and that gain is counted. One that runs out of steps may have up to 50 meV left. The size correction (after Kumagai and Oba) uses a static permittivity of 22 to 172 by axis. Of three sites it is on the one that is lowest at a charge of −1, by 0.10 and 0.18 eV in PBEsol. Its other charges were started only there, and on another site its levels may differ.", "VASP then ran HSE06 on four of the defect's structures and on the perfect cell, with the atoms held. Those are the states that were stable in r²SCAN or might become so, and the hybrid hasn't tested any other charge. The valence-band top is the perfect cell's highest level, moved by r²SCAN's step from its k-point to the true top, and the gap of 3.4 eV is HSE06's by our DFT code. These values leave out spin–orbit coupling, which narrows the ground state's gap by 0.03 eV.", "As the Fermi level rises through the gap, the defect's charge goes from +1 to −1. (+1/−1) lies 0.59 eV above the valence-band top and 2.79 eV below the conduction-band bottom. It takes more than one electron at once (negative U), and there the charge 0 lies 0.20 eV higher.", "Counting from the valence-band top, the study from r²SCAN's energies, in the same gap, has (+1/−1) at 0.58 eV.", "At a charge of −1, it has 12 O at 2.79 to 3.19 Å, where Pb had 10 O at 2.44 to 3.26 Å. At a charge of +1, it has 7 O at 2.28 to 2.69 Å, where Pb had 7 O at 2.44 to 2.85 Å, and lies 0.3 Å off the site."], "on_the_method": {"known_error": "Only two deep acceptors' levels were checked, which were 0.06 and 0.13 eV deeper than measured."}}, "run_times": {"this_property": ["Our DFT code, r²SCAN single point (15 atoms, 48 k-points): 14 s on 4 vCPUs (Intel Xeon).", "Our DFT code, HSE06 single point with band energies (15 atoms, 48 k-points, bands at 4 k-points): 63 s on 16 vCPUs (AMD EPYC).", "Our DFT code, r²SCAN single point with band energies (15 atoms, 90 k-points, bands at 4 k-points): 22 s on 4 vCPUs (Intel Xeon).", "Our DFT code, r²SCAN DFPT Γ-point phonons, permittivity and Born charges with their ground state (15 atoms, 48 k-points, further k-points of its own for the field's response): 40 s on 16 vCPUs (AMD EPYC).", "Our DFT code, r²SCAN DFPT Γ-point phonons with their ground state (15 atoms, 240 k-points): 98 s on 16 vCPUs (AMD EPYC).", "pydefect, finite-size charge corrections, 19 runs: 2 to 7 s each on 4 vCPUs (AMD EPYC), summing to 68 s.", "Its runs, timed or not, include those on the perfect crystal, and the semilocal search for the defect's structures."]}}